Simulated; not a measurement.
{"formula": "LiPdPSe4", "space_group": "I4/mcm", "property": "Bader charges", "method": {"name": "r²SCAN, with Bader's analysis of the density", "program": "our DFT code", "known_error": "In our tests on over 100 crystals, our DFT code's and VASP's mean charges of an element differed by 0.01 e in the median, and by about 0.3 e at most, in perchlorates, where our DFT code's match a calculation with all the electrons."}, "notes": ["A Bader charge is not an oxidation state: in a salt it's usually smaller, and in an alloy it also counts how the atoms share the space.", "Our own script averages the atoms' charges, and gives any maximum of the density on a bond between two like atoms of a non-metal or metalloid to those atoms."], "structure": {"cell": {"a": 7.349, "c": 13.031}, "sites": [["Li", "4a", 0, 0, 0.25], ["Pd", "4d", 0, 0.5, 0], ["P", "4b", 0, 0.5, 0.25], ["Se", "16l", 0.1611, 0.6611, 0.1385]], "relaxed_in": "r²SCAN", "starting_structure": "a calculated one from the Open Quantum Materials Database"}, "values": {"mean_charges_e": {"Li": 0.93, "Pd": 0.2, "P": 0.5, "Se": -0.41}, "mean_basin_volumes_Å3": {"Li": 4.8, "Pd": 22.7, "P": 14.2, "Se": 32.4}}, "ground_state": {"method": "r²SCAN", "program": "our DFT code", "energy_above_hull_meV_per_atom": 48, "magnetic_order": "none"}, "notes_on_the_results": {"notes": ["The basins leave out 3% of the cell, where the density is under 0.001 electrons per bohr³.", "The remaining notes are on the crystal's structure and ground state.", "At its size, the gap in r²SCAN is typically 20 to 40% too narrow, by our tests, and can be under half the real one."]}, "run_times": {"this_property": ["Our DFT code, r²SCAN single point with Bader charges (14 atoms, 5×5×5 k-mesh): 28 s on 4 vCPUs (Intel Xeon)."]}}